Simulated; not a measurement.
{"formula": "PdGeTeS2", "space_group": "C2/m", "property": "lattice thermal conductivity", "of": {"temperature_K": 300}, "method": {"name": "the phonons' Boltzmann equation by relaxation times, with three-phonon and isotope scattering, and wave-like tunnelling between branches, on forces from r²SCAN+rVV10", "program": "The DFT code and phono3py 4.13, with our own scripts for the force constants", "known_error": "In our tests near 300 K, some in PBEsol, crystals that were too anharmonic for this method or had imaginary modes came out at 0.3 to 4 times the measured value."}, "notes": ["Te and S are ordered here on sites with like surroundings, over which a real sample may mix them at random. The conductivity is the ordered model's. Scattering by disorder is left out, so the disordered alloy's may be several times lower, above all where it mixes unlike masses.", "Wavevectors q are in the reciprocal axes of the conventional cell.", "The values leave out spin–orbit coupling.", "The remaining notes are on the crystal's structure and ground state.", "Without spin–orbit coupling, a narrow gap in r²SCAN+rVV10 of a compound of Sb, Te, Hg or Tl can be too wide as well as too narrow."], "caution": "Some of these results are doubtful; see the notes after them.", "structure": {"cell": {"a": 14.721, "b": 3.57, "c": 9.661, "beta": 107.32}, "sites": [["Pd", "4i", 0.1213, 0, 0.4937], ["Ge", "4i", 0.412, 0, 0.1873], ["Te", "4i", 0.4032, 0, 0.7055], ["S", "4i", 0.131, 0, 0.9622], ["S", "4i", 0.3252, 0, 0.3391]], "relaxed_in": "r²SCAN+rVV10", "starting_structure": "a calculated one from the Open Quantum Materials Database"}, "values": {"conductivity_W_per_m_K": null}, "ground_state": {"method": "r²SCAN+rVV10", "program": "dft", "energy_above_hull_meV_per_atom": 79, "magnetic_order": "none"}, "notes_on_the_results": {"notes": ["The conductivity isn't settled, since the fitted force constants give imaginary phonons, among them a long sound wave of 0.6i cm⁻¹ at q = (0, 0, 1/12) (in the Brillouin zone of C2/m), moving the atoms mostly along a, with 35% of its kinetic energy on Te, 28% on Pd, 20% on Ge and 18% on S, which may be the fit's error or a real instability.", "With the imaginary modes simply left out, phono3py gives 7.2 W/(m K) at 300 K, as a mean over directions, with principal values from 1.2 to 19. That is by relaxation times and tunnelling, and without four-phonon scattering. It may be far off, and counts as no value. In our test in DFT, five real crystals with modes of up to 110i cm⁻¹ came out at 0.3 to 1.9 times their measured conductivities.", "In its harmonic spectrum, by frozen waves, a mode at Γ or on the zone's boundary is too soft, beside the calculation's noise, to be sure of its frequency or that it's real."]}, "run_times": {"this_property": ["Drawing of randomly displaced supercells: 1 s on 4 vCPUs (AMD EPYC).", "r²SCAN+rVV10 single point, 128 runs: from 4 s (30 atoms, 10 k-points) to 37 s (50 atoms, 2×2×2 k-mesh) on 16 vCPUs, summing to 33 min.", "r²SCAN+rVV10 single point, 18 runs (30 atoms, 2×2×2 k-mesh): 25 to 37 s each on 4 vCPUs (Intel Xeon), summing to 9.2 min.", "r²SCAN DFPT permittivity and Born charges with their ground state (10 atoms, 120 k-points, further k-points of its own for the field's response): 3.0 min on 16 vCPUs (Intel Xeon).", "phono3py, harmonic phonons, after a fit of force constants to given forces (10 atoms, 1,190 q-points): 54 s on 16 vCPUs (AMD EPYC).", "phono3py, phonon Boltzmann transport by relaxation times with three-phonon scattering, after a fit of force constants to given forces (10 atoms, 1,190 q-points): 4.4 min on 16 vCPUs (AMD EPYC).", "Together these used 12 vCPU-hours."]}}